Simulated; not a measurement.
{"formula": "BaLaNiO4", "space_group": "I4mm", "property": "Bader charges", "method": {"name": "r²SCAN+U (U = 2.4 eV on Ni), with Bader's analysis of the density", "program": "our DFT code", "known_error": "In our tests on over 100 crystals, our DFT code's and VASP's mean charges of an element differed by 0.01 e in the median, and by about 0.3 e at most, in perchlorates, where our DFT code's match a calculation with all the electrons."}, "notes": ["Sites are numbered by element in the order of the structure's list, and are given only where an element's atoms differ by 0.05 e or more.", "A Bader charge is not an oxidation state: in a salt it's usually smaller, and in an alloy it also counts how the atoms share the space.", "Our own script averages the atoms' charges, and gives any maximum of the density on a bond between two like atoms of a non-metal or metalloid to those atoms.", "Electrons between the atoms, as in an electride, count as an atom's unless the density has a maximum there.", "The remaining notes are on the crystal's structure and ground state.", "r²SCAN+U can choose the wrong magnetic order, or give one to a crystal that really has none."], "caution": "The crystal's structure or ground state is in some doubt; see the notes after the results.", "values": {"mean_charges_e": {"Ba": 1.53, "La": 2.11, "Ni": 1.39, "O": -1.26}, "charges_of_unlike_sites_e": {"O1": -1.34, "O2": -1.26, "O3": -1.22}, "mean_basin_volumes_Å3": {"Ba": 21.2, "La": 18.4, "Ni": 7.7, "O": 12.5}}, "structure": {"cell": {"a": 3.912, "c": 12.716}, "sites": [["Ba", "2a", 0, 0, 0], ["La", "2a", 0, 0, 0.2798], ["Ni", "2a", 0, 0, 0.642], ["O", "2a", 0, 0, 0.4714], ["O", "2a", 0, 0, 0.7986], ["O", "4b", 0, 0.5, 0.154]], "relaxed_in": "r²SCAN+U (U = 2.4 eV on Ni)", "starting_structure": "a calculated one from the Alexandria database"}, "ground_state": {"method": "r²SCAN+U", "program": "our DFT code", "energy_above_hull_meV_per_atom": 25, "magnetic_order": "ferromagnetic", "kind_of_order_is_decided_in_this_method": false}, "notes_on_the_results": {"notes": ["The remaining notes are on the crystal's structure and ground state.", "Another structure of this formula, one from our own calculations in space group Cm, lies 20 meV per atom below the crystal.", "The magnetic order is undecided, since the lowest states are too close to rank with confidence.", "The Ni ions lie on a symmetry axis and, by a rough count from the net moment, may have their d level partly filled, and no run started from a Jahn–Teller distortion that alternates from ion to ion. So r²SCAN+U could have missed a gap that needs such a distortion, or an order of the orbitals or charges.", "The crystal comes out as a metal with its U, which suits insulators: a U favours moments, and an order of charges or orbitals that would open a gap can be missed."]}, "run_times": {"this_property": ["Our DFT code, r²SCAN+U single point with Bader charges (7 atoms, 1,600 k-points, spin-polarised): 40 s on 16 vCPUs (AMD EPYC)."]}}